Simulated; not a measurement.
{"formula": "Ni5CuGa6", "space_group": "Cmmm", "property": "optical response and colour of a metal", "method": {"name": "r²SCAN", "program": "dft", "known_error": "In our tests on 21 metals, its reflectance near 633 nm missed the measured one by 4 percentage points in the median, but by 19 to 28 in copper, TiN and AuAl₂, and in an earlier test by 38 in VN."}, "notes": ["The spectrum is that of independent particles, without local fields or spin–orbit coupling. The free electrons' damping isn't calculated, but taken as 0.1 eV. The transitions between bands are smeared by 0.1 eV, and their lifetimes, which would smooth peaks and dips, are left out.", "A reflectance is a flat surface's at normal incidence, and the colour is that of its mirror reflection in daylight. They and ε are means over polarisations. The film is free-standing and has that mean ε, and the sunlight is AM1.5G. The sphere is far smaller than the wavelength, and a value for a range is a mean over photon energy. The dip is the lowest clear local minimum from 390 to 750 nm, and its place is only rough.", "The lowest plasmon is taken as the first energy at which ε₁ rises through zero with an ε₂ under 2, or under 5 if that zero is sharp. The strongest peak of energy loss can lie far higher. Over 8 eV ε₁ often grazes zero, so the plasmon can be many eV wide, and another zero could have counted. Its energy hasn't been tested against measurement."], "values": {"unscreened_plasma_energy_of_free_electrons_eV": 6.61, "least_unscreened_plasma_energy_over_polarisations_eV": 6.2, "polarisation_of_plasmon_and_onset": "along a", "lowest_plasmon_eV": 17.27, "interband_onset_eV": null, "reflectance_percent": {"450 nm": 45, "550 nm": 50, "633 nm": 45, "650 nm": 43}, "permittivity_at_633_nm": {"ε1": 3.2, "ε2": 14}, "dip_in_reflectance": {"wavelength_nm": 710, "reflectance_percent": 38}, "interband_ε2": {"0.5 eV": 34, "0.75 eV": 11, "1 eV": 5.7, "1.25 eV": 4.0, "1.5 eV": 4.7, "2 eV": 14, "3 eV": 8.6, "5 eV": 12}, "colour_CIELAB": {"L*": 76, "a*": -6, "b*": 4, "C*": 7}, "sunlight_absorbed_by_an_opaque_piece_percent": 38, "daylight_through_a_10_nm_film_percent": 29, "width_of_hyperbolic_range_eV": 0.0, "absorption_of_a_small_sphere_in_water_um2_per_um3": {"400 to 700 nm": 20, "700 to 1350 nm": 9.5}, "mean_interband_ε2_from_800_to_2500_nm": 8.9}, "structure": {"cell": {"a": 4.099, "b": 12.319, "c": 5.748}, "sites": [["Ni", "2a", 0, 0, 0], ["Ni", "4i", 0, 0.3367, 0], ["Ni", "4j", 0, 0.3349, 0.5], ["Cu", "2d", 0, 0, 0.5], ["Ga", "4l", 0, 0.5, 0.2463], ["Ga", "8n", 0, 0.1698, 0.2468]], "relaxed_in": "r²SCAN", "starting_structure": "a calculated one from the Alexandria database"}, "ground_state": {"method": "r²SCAN", "program": "dft", "energy_above_hull_meV_per_atom": 73, "magnetic_order": "none"}, "notes_on_the_results": {"notes": ["The free electrons' plasma energy is 6.61 eV (7.1 along a, 6.2 along b and 6.5 along c). The plasmon is given for light polarised along a, where the crystal conducts best. That polarisation's ε₁ first rises through zero at 1.72 eV, but with an ε₂ of 8.2 that is too damped to count as a plasmon. The lowest zero that is sharp, or has little loss, is the plasmon at 17.27 eV.", "Up to 8 eV, the mean ε₂ of the transitions between bands has local peaks of 16 at 2.2 eV and 17 at 5.3 eV. For light polarised along a, the ε₂ of the transitions between bands is already over 1 at 0.3 eV, the lowest energy that is looked at, so no onset is given. A clear window, in which it stays under 1 just above the plasmon, is looked for only where the plasmon lies under 5 eV.", "At 633 nm, depending on the polarisation, it reflects 45% along a, 46% along b and 43% along c, a contrast of 3 points.", "Between 0.5 and 5 eV, a small sphere of it in water absorbs with its most prominent peak at 1.58 eV, where its cross-section for each volume is 25 μm² per μm³ and ε is −3.3 + 6.6i for the polarisation that absorbs most. The sphere's plasmon needs ε₁ near −3.5 and a small ε₂.", "From 2.19 eV to 2.29 eV, ε₁ is negative for one polarisation and positive for another. But to count as hyperbolic it has to be larger in size than ε₂ in both, and no such range is 0.05 eV wide. Within that stretch it comes nearest at 2.24 eV, where ε is −0.51 + 16i along a, −0.72 + 16i along b and 0.70 + 16i along c."]}, "run_times": {"this_property": ["r²SCAN single point with independent-particle optics (12 atoms, 432 k-points, 216-point k-mesh for the optics, 168 bands, k·p interpolation between the k-points): 4.2 min on 4 vCPUs (Intel Xeon)."]}}